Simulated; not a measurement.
{"property": "binding of a point defect to a dislocation", "host": "AlAs", "host_structure": "zinc-blende", "dislocation": "perfect 60° dislocation", "burgers_vector": "1/2⟨110⟩, 4.02 Å long", "line": "⟨110⟩", "glide_plane": "{111}", "core": "As core", "form": "glide set, with a 5/7 ring and a single period (rings as seen along the line)", "defect": "Ge in place of Al", "series": ["Substitutes for Al, and its vacancy, at the perfect 60° dislocation (As core) in AlAs, by defect", "Ge in place of Al at the dislocations of AlAs, by dislocation"], "definition": "The defect's energy in the perfect crystal less that at its best place found at the core, each over the same cell without it, so that a positive value means attraction. The defect is defined by the atoms added and removed, and may take any shape. The main value has the Fermi level at the middle of each method's own gap, and on each side the charge that HSE06 makes stable there, among those found. The cores' own bands keep their filling.", "cell": "A periodic cell of 576 atoms, 16.1 Å long along the line, has two straight dislocations of opposite sign. Each lies 20 Å from the nearest other, and the cell was strained to cancel its mean stress, except along the line. They were begun undissociated, and the cell is too small for widely split partials. The two cores are chemically unlike, and can carry opposite charges, which shifts each one's electrostatic potential. One dislocation takes the defect.", "method": "Plane-wave PAW DFT in our DFT code, at 0 K, with no vibrations or spin–orbit coupling. Every run has a cutoff of 330 eV (the middle of its fade, and below the program's default for many elements), with our DFT code's larger frozen core for As, and Gaussian smearing of 0.01 eV. r²SCAN relaxed the structures, at its own lattice. The values in HSE06 and a dielectric-dependent r²SCAN hybrid (12.1% exact exchange, which is 1/ε∞ in r²SCAN) are single points on those. Each supercell's energy follows our DFT code's search for lower electronic states, magnetic ones included. The reference is a perfect supercell of 576 atoms with the same length along the line. Forces are under 0.02 eV/Å, at the k-point (¼, ¼, ¼). Charged cells have Kumagai and Oba's correction, with r²SCAN's static permittivity (a mean of 10.3), and the two cells are aligned by the potential at the atoms farthest from the cores. A charge counts only where our own test finds its carriers bound to the defect, and not spread through the cell or along a core. A carrier that only a hybrid's own relaxation would trap is missed.", "search": "At the core the learned potential PET-MAD made 55 relaxations, from unlike sites and from random leaps. At each charge of the main search another learned potential relaxed 35 starts. DFT relaxed 23 structures: the lowest of those and some sites picked for their strain or bonding, and at other charges its own lowest and some with a bond opened. The perfect crystal was searched likewise, with 8 in DFT.", "known_errors": "This kind of calculation missed its small check against measurements. In Si, r²SCAN binds neutral O 44% and neutral B 90% more strongly than measured, and neutral Au 53% more weakly, though measurements average over sites. A weaker check of sites, mostly against images of nitride alloys, passed with 9 of 10: in eight cases in GaN, AlN and diamond (four from one experiment) r²SCAN puts the solute on the observed side of the core, as its size alone would, and in GaN it picks the dislocation that gathers more Al, but not the one that gathers more Mg. Binding energies in other hosts, and the charge levels, are unchecked. In 15 repeats, a cell with 1.8 times the atoms changed r²SCAN's binding by 0.025 eV (3%) on average, and by up to 0.08 eV (20%) for a charged dopant in GaAs. In 5, a longer line changed it by 0.016 eV (1%) on average. In 29 random cases, two searches from different seeds, one twice as wide and neither with exchanges of atoms, gave main values within 0.05 eV in 25. For a vacancy and an interstitial in SiC they differed by 0.6 and 0.7 eV (19 and 66%). In 6 cases the energy at some charge differed by over 0.1 eV, so the other charges and the levels are less sure. On 67 bindings in 14 semiconductors, r²SCAN in VASP differed by 0.024 eV (2%) on average, and at most by 0.18 eV (43%), for Cu in InP. That leaves out five in which VASP ended in another spin state, and those in which it gave no value. In 58 tests of r²SCAN, PBEsol and RPBE on small cells, these settings gave forces within 0.5% of those at 600 eV with the default cores.", "doubts": ["A charged defect's binding here includes the electrostatic potential of a charged line, which depends on the distance to the other core, and in a real crystal on its screening."], "charge": {"at_the_core": 1, "in_the_perfect_crystal": 1}, "binding_energy_eV": {"r²SCAN": 0.53, "HSE06": 0.53, "dielectric-dependent r²SCAN hybrid": 0.55}, "agreement": "All find attraction. They span 0.02 eV, or 4% of their mean size.", "by_charge": {"+2": {"r²SCAN at the core": "4 As at 2.40–2.46 Å, 1.0 μB, but not stable while the clean core is neutral, so the core itself may hold these carriers", "r²SCAN in the perfect crystal": "not calculated"}, "+1": {"r²SCAN at the core": "4 As at 2.40–2.46 Å, 0.0 μB", "r²SCAN in the perfect crystal": "4 As at 2.46 Å, 0.0 μB", "binding_eV": {"r²SCAN": 0.53, "HSE06": 0.53}}, "0": {"r²SCAN at the core": "4 As at 2.47–2.61 Å, 1.0 μB, but not stable while the clean core is neutral, so the core itself may hold these carriers", "r²SCAN in the perfect crystal": "4 As at 2.54 Å, 1.0 μB"}, "−1": {"r²SCAN at the core": "4 As at 2.53–2.67 Å, 0.0 μB, but not stable while the clean core is neutral, so the core itself may hold these carriers", "r²SCAN in the perfect crystal": "4 As at 2.61–2.62 Å, 0.0 μB, and metastable, as freeing carriers to a band gains 0.11 eV"}, "−3": {"r²SCAN at the core": "changes the other dislocation's bonds, probably by passing carriers to it", "r²SCAN in the perfect crystal": "leaves electrons in a band"}}, "charge_levels": {"about": "Transitions between the charges that count, in eV above the perfect crystal's valence edge, so with no shallow, hydrogen-like ones. HSE06 has only the charges that r²SCAN makes stable, or nearly so, in or near its gap, at the core or in the crystal. The core's are given only within the window in which the clean core stays neutral, as judged by the clean array's bands and by opening or forming a bond to trap two carriers, with like trials of one. Here it's narrowed by a deeper trap, which separate runs found by relaxing a guest's charged form without the guest.", "r²SCAN": {"crystal's_gap": 1.81, "in_the_perfect_crystal": {"+1/0": 1.57}, "window": [0.59, 1.35], "at_the_core": "none found", "binding_eV_with_the_Fermi_level_at_the_window's_ends": [0.53, 0.53]}, "HSE06": {"crystal's_gap": 2.09, "in_the_perfect_crystal": {"+1/0": 1.87}, "window": [0.83, 1.65], "at_the_core": "none found", "binding_eV_with_the_Fermi_level_at_the_window's_ends": [0.53, 0.53]}}, "by_place": {"about": "r²SCAN's binding at each unlike place that it relaxed, with the charge +1 there and in the perfect crystal.", "columns": ["x from the core's middle (Å)", "y", "the clean site's volume (% over the crystal's)", "nearest atoms", "binding (eV)"], "rows": [[1.2, -2.6, -6.2, "4 As at 2.40–2.46 Å", 0.53], [-1.9, -2.7, -5.5, "4 As at 2.38–2.46 Å", 0.36], [2.8, 0.7, 0.1, "4 As at 2.41–2.57 Å", 0.35], [-2.2, 0.7, -3.4, "4 As at 2.44–2.55 Å", 0.21], [-8.4, 10.7, 0.1, "4 As at 2.45–2.47 Å", 0.04, "between the dislocations"], [1.0, 3.9, 9.2, "4 As at 2.49–2.62 Å", -0.19]]}, "structures_in_r²SCAN": {"about": "Of the main states. Atoms are given in Å from the guest, with z along the line, and at the core y normal to {111}. The crystal's nearest neighbours are 2.46 Å apart. A Löwdin charge depends on its basis, and suits only a comparison of the two places.", "clean_core": {"period_ang": 4.02, "in_8.03_ang_of_line": {"rings_of_3_4_5_or_7_atoms": {"5": 2, "7": 6}, "atoms_without_their_four_usual_neighbours": {"As bonded to 2 Al and 1 As": 2, "As bonded to 3 Al and 1 As": 2}}, "shortest_and_longest_bonds_ang": {"Al–As": [2.38, 2.6], "As–As": [2.46, 2.46]}, "least_and_greatest_bond_angle_deg": [81, 135]}, "at_the_core": {"ang_from_the_core's_middle": 2.9, "side": "the extra half-plane's (compressed)", "clean_site's_Voronoi_volume_percent_over_the_crystal's": -6.2, "clean_site's_neighbours": {"As": 4}, "electron's_potential_energy_at_the_clean_site_over_the_far_atoms'_eV": 0.54, "nearest_atoms": "4 As at 2.40–2.46 Å", "ang_off_its_site": 0.06, "host_atoms_that_moved_over_0.3_bonds": 0, "Lowdin_charge_e": 0.27, "moment_added_to_the_cell_muB": 0.0, "charge_correction_eV": 0.07, "atoms": ["Ge 0.00 0.00 0.00", "As -2.19 -0.94 0.32", "As -0.48 2.38 -0.07", "As 1.14 -0.78 2.00", "As 1.12 -0.82 -2.03", "Al -3.19 -0.03 -1.66", "Al 3.33 0.17 1.63", "As -2.61 2.33 -1.30", "Al 1.55 3.32 -0.99", "As 2.80 2.55 1.13", "Al -3.17 -0.01 2.41", "Al -2.15 -3.35 0.20", "Al 1.24 -3.23 1.99", "Al 1.24 -3.25 -2.00", "Al -0.02 0.07 -4.02", "Al -0.02 0.08 4.04", "Al 3.31 0.17 -2.36", "As -2.18 -0.93 -3.68", "As -2.61 2.35 2.69"]}, "in_the_perfect_crystal": {"nearest_atoms": "4 As at 2.46 Å", "ang_off_its_site": 0.0, "host_atoms_that_moved_over_0.3_bonds": 0, "Lowdin_charge_e": 0.28, "moment_added_to_the_cell_muB": 0.0, "charge_correction_eV": 0.07, "atoms": ["Ge 0.00 0.00 0.00", "As -2.32 -0.82 0.00", "As 0.00 2.46 0.00", "As 1.16 -0.82 2.01", "As 1.16 -0.82 -2.01", "Al -1.18 3.28 -2.04", "Al 3.51 0.02 1.99", "Al 3.51 0.02 -1.99", "Al -3.48 0.02 -2.04", "Al -3.48 0.02 2.04", "Al -1.18 3.28 2.04", "Al 1.15 -3.31 1.99", "Al -2.30 -3.31 0.00", "Al 1.15 -3.31 -2.00", "Al 2.36 3.28 0.00", "Al -0.03 0.02 4.04", "Al -0.03 0.02 -4.04"]}}, "run_times": ["r²SCAN relaxation of the host alone in the dipole's cell, with a search for lower electronic states, in our DFT code (576 atoms): 31 s on one H100.", "a search of a defect's sites and shapes, with the learned potential PET-MAD, 2 runs (576 atoms): 133 to 253 s each on 16 vCPUs (AMD EPYC 9755, Intel Xeon).", "r²SCAN relaxation of the defect in the dipole's cell, with a search for lower electronic states, in our DFT code, 23 runs (576 atoms): 31 to 187 s each on one H100.", "relaxations with a learned potential, and not DFT, 9 runs (576 atoms): 3 to 10 s each on one shared H100.", "r²SCAN relaxation of the host after the guest has left, in the dipole's cell, with a search for lower electronic states, in our DFT code, 2 runs (576 atoms): 30 to 41 s each on one H100.", "HSE06 single point of the defect in the dipole's cell, with a search for lower electronic states, in our DFT code, 4 runs (576 atoms): 52 to 59 s each on one H100.", "HSE06 single point of the host alone in the dipole's cell, with a search for lower electronic states, in our DFT code (576 atoms): 49 s on one H100.", "r²SCAN relaxation of carriers that the clean core traps, in the dipole's cell, with a search for lower electronic states, in our DFT code, 8 runs (576 atoms): 31 to 216 s each on one H100.", "HSE06 single point of carriers that the clean core traps, in the dipole's cell, with a search for lower electronic states, in our DFT code, 2 runs (576 atoms): 49 to 68 s each on one H100.", "dielectric-dependent r²SCAN hybrid single point of the defect in the dipole's cell, with a search for lower electronic states, in our DFT code (576 atoms): 73 s on one H100.", "dielectric-dependent r²SCAN hybrid single point of the host alone in the dipole's cell, with a search for lower electronic states, in our DFT code (576 atoms): 70 s on one H100.", "r²SCAN relaxation of the host alone in the perfect supercell, with a search for lower electronic states, in our DFT code (576 atoms): 24 s on one H100.", "r²SCAN relaxation of the defect in the perfect supercell, with a search for lower electronic states, in our DFT code, 8 runs (576 atoms): 27 to 69 s each on one H100.", "HSE06 single point of the defect in the perfect supercell, with a search for lower electronic states, in our DFT code, 3 runs (576 atoms): 54 to 59 s each on one H100.", "HSE06 single point of the host alone in the perfect supercell, with a search for lower electronic states, in our DFT code (576 atoms): 50 s on one H100.", "dielectric-dependent r²SCAN hybrid single point of the defect in the perfect supercell, with a search for lower electronic states, in our DFT code (576 atoms): 69 s on one H100.", "dielectric-dependent r²SCAN hybrid single point of the host alone in the perfect supercell, with a search for lower electronic states, in our DFT code (576 atoms): 72 s on one H100."]}